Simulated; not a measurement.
{"formula": "Y2TiZnAs2O2", "space_group": "P-4m2", "property": "altermagnetism and spin splitting", "method": {"name": "r²SCAN", "program": "dft", "known_error": "Its classing of a given order agreed with a second analysis for all 137 antiferromagnets in our tests, so it is as sure as the calculated order and structure."}, "notes": ["These values belong to the calculated collinear order, which may well not be the real one, and another order would have others.", "In the calculated order, spins are opposed in half of the Ti–Ti pairs at 3.94 Å and in all at 5.58 Å. The real crystal's pattern can be another."], "caution": "The crystal's structure or ground state is in some doubt; see the notes after the results.", "values": {"is_altermagnet": false, "largest_spin_moment_within_a_sphere_μB": 0.43}, "structure": {"cell": {"a": 3.943, "c": 8.87}, "sites": [["Y", "2g", 0, 0.5, 0.3786], ["Ti", "1a", 0, 0, 0], ["Zn", "1b", 0.5, 0.5, 0], ["As", "2g", 0, 0.5, 0.8185], ["O", "1c", 0.5, 0.5, 0.5], ["O", "1d", 0, 0, 0.5]], "relaxed_in": "r²SCAN", "starting_structure": "a calculated one from the Open Quantum Materials Database"}, "ground_state": {"method": "r²SCAN", "program": "dft", "energy_above_hull_meV_per_atom": 108, "magnetic_order": "antiferromagnetic"}, "notes_on_the_results": {"notes": ["It isn't an altermagnet, since a translation takes one spin's atoms to the other's, which makes the two spins' bands the same at every k-point. None of the orders that were searched is one.", "The remaining notes are on the crystal's structure and ground state.", "Only some starts reach its moments, and DFT often gives such a metal moments that the real one lacks, so this one's may not be real."]}}